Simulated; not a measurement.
{"formula": "Hf6IrGa2", "space_group": "P-62m", "property": "orbital make-up of the electronic states", "method": {"name": "r²SCAN, with Löwdin's projections of the states", "program": "our DFT code", "known_error": "In our tests on 61 crystals, our DFT code and VASP agreed within 0.05 eV on a centre and 1 point on a share nine times in ten, but another choice of orbitals often changes a share by 10 to 60% of itself, and typically moves a centre by 0.1 eV, or by 0.3 for an early metal's d and 0.7 for a metal's p."}, "notes": ["Our DFT code projects the states on free atoms' orbitals, made orthogonal by Löwdin's method, and our own script averages over energy, so counts and shares are approximate.", "A shell's centre is the mean energy of the middle 80% of its filled states, over all its element's atoms, and its marks are the means around their 10% and 90% points. Its count includes its share of the bonds, so a formally empty shell has one too.", "Energies are from the Fermi level, and states are counted down to −12 eV, or −17 for Hf 5d, Ga 4s and Ga 4p. A shell may have gaps between its marks, so its centre is a mean and needn't be a level. Weight in a distant band can pull a mark far out, and the centre too.", "Densities of states are of both spins, and are converged to about 5%, except beside narrow peaks and in dips. Those at the Fermi level are averaged over about 0.1 eV, so beside a steep edge they take in its tail.", "The rest of the states lies in shells that aren't named, such as most elements' outer s, or in no orbital, as between the atoms. Most metals' empty p shells aren't projected on, so their neighbours' counts and shares take in part of that weight.", "These states are calculated without spin–orbit coupling, which would split Hf 5d and Ir 5d."], "structure": {"cell": {"a": 7.818, "c": 3.362}, "sites": [["Hf", "3f", 0.4, 0, 0], ["Hf", "3g", 0.738, 0, 0.5], ["Ir", "1a", 0, 0, 0], ["Ga", "2d", "1/3", "2/3", 0.5]], "relaxed_in": "r²SCAN", "starting_structure": "a calculated one from the Alexandria database"}, "values": {"filled_shells": {"Hf 5d": {"electrons_per_atom": 3.0, "centre_eV": -1.79, "lower_mark_eV": -4.8, "upper_mark_eV": -0.2}, "Ir 5d": {"electrons_per_atom": 7.9, "centre_eV": -3.61, "lower_mark_eV": -4.5, "upper_mark_eV": -1.8}, "Ga 4s": {"electrons_per_atom": 1.1, "centre_eV": -6.53, "lower_mark_eV": -8.1, "upper_mark_eV": -3.0}, "Ga 4p": {"electrons_per_atom": 2.5, "centre_eV": -2.33, "lower_mark_eV": -5.3, "upper_mark_eV": -0.6}}, "states_at_the_fermi_level_per_eV_per_atom": 0.97, "mean_states_per_eV_per_atom_in_ranges_from_the_fermi_level": {"−1.5 to 0 eV": 0.95, "−0.3 to 0 eV": 1.05, "0 to 0.3 eV": 0.7, "0 to 1.5 eV": 0.57}, "shares_at_the_fermi_level_percent": {"Hf 5d": 76, "Ga 4p": 5, "Ir 5d": 5, "the rest": 13}, "states_at_the_fermi_level_per_eV_per_atom_of_its_element": {"Hf 5d": 1.11, "Ir 5d": 0.42, "Ga 4s": 0.018, "Ga 4p": 0.23}}, "ground_state": {"method": "r²SCAN", "program": "our DFT code", "energy_above_hull_meV_per_atom": 41, "magnetic_order": "none"}, "notes_on_the_results": {"notes": ["Within 1.5 eV of the Fermi level the density of states, per eV and atom and averaged over about 0.1 eV, is highest (1.38) at −0.50 eV. It stays above half of that from −0.72 to +0.18 eV. Within 1.5 eV of the Fermi level it is lowest (0.48) at +1.40 eV."]}, "run_times": {"this_property": ["Our DFT code, r²SCAN single point with density of states (9 atoms, 396 k-points, 2,000-point k-mesh for the density of states): 51 s on 16 vCPUs (AMD EPYC)."]}}